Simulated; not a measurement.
{"formula": "FePS", "space_group": "P2_1/c", "property": "doping limits", "method": {"name": "r²SCAN supercells of the charged native defects, at one k-point, corrected for their size, and set against HSE06's band edges", "program": "VASP 6.6.1, with our DFT code for the band edges and the permittivity, and pydefect 0.10.1 for the correction", "known_error": "Where two crystals' limits differed by 0.75 eV or more, the one with the lower value had reached the higher measured carrier density in 26 of 26 p-type pairs, mostly against three oxides, and 36 of 47 n-type ones, and in wide gaps the limits can be too hopeful by 0.7 eV or more."}, "notes": ["A limit is the Fermi level at which the first of these native defects costs nothing, and says nothing of whether a dopant dissolves or is shallow."], "caution": "The crystal's structure or ground state is in some doubt; see the notes after the results.", "values": {"host_band_gap_eV": 1.2, "p_type_limit_above_valence_band_eV": 0.69, "n_type_limit_below_conduction_band_eV": 0.01, "growth_for_these_limits": "the best for each doping"}, "structure": {"cell": {"a": 5.5, "b": 5.489, "c": 5.544, "beta": 111.11}, "sites": [["Fe", "4e", 0.2235, 0.0008, 0.2075], ["P", "4e", 0.3524, 0.6264, 0.1266], ["S", "4e", 0.1596, 0.1255, 0.8162]], "relaxed_in": "r²SCAN", "starting_structure": "a calculated one from the Materials Project"}, "ground_state": {"method": "r²SCAN", "program": "our DFT code", "energy_above_hull_meV_per_atom": 37, "magnetic_order": "none"}, "notes_on_the_results": {"notes": ["The limits are from vacancies of Fe, P and S; the vacancy of a whole PS group; interstitial Fe, P and S; the antisites Fe on P, Fe on S, P on Fe, P on S, S on Fe and S on P. Net charges are in brackets, with any spin. The elements' usual charges are no guide here, so each is taken with its electrons paired at growing charges of both signs, up to one that is too great for it, and beyond 4 only as far as its ions' full charges lead. Unpaired electrons are tried where one of those states has a level for them. A listed state needn't be the defect's stable one anywhere in the gap, and at a high charge may include carriers that the host traps beside it. High spins are tried on an added Fe atom, but seldom on those around a defect. A defect that rebuilds its bonds in a way that wasn't calculated may cost less, which would make a limit too hopeful. No group was calculated as an interstitial. The supercell has 72 atoms, and its images lie 10.5 Å apart. There, at one mean-value k-point, away from Γ, VASP relaxed 242 defect structures with PBEsol, and then, with r²SCAN, each defect's best at each charge that it held. A relaxation stops, often at its first step in the second functional, once it is predicted to gain under 4 meV more in the first or 8 meV in the second, and that gain is counted. One that runs out of steps may have up to 50 meV left. The size correction (after Kumagai and Oba) uses a static permittivity of 27 to 31 by axis.", "Aligned by the mean electrostatic potential, HSE06's valence-band top lies 0.45 eV below r²SCAN's, and its conduction-band bottom 0.09 eV above r²SCAN's, whose gap is 0.65 eV with the supercell's settings. HSE06 may make the gap of a non-magnetic compound of Fe far too wide, as it does that of pyrite, FeS₂, by over 1 eV, and the limits then too deep. The chemical potentials are bounded by the crystal's competing phases, calculated in our DFT code with r²SCAN at 0 K. Any lower form of its own formula is ignored. These energies put the crystal 15 meV per atom above its competing phases of other formulas, which is within the functional's error, so it is taken as level with them, which narrows the chemical potentials' range or fixes them.", "p-type limit: 0.69 eV, counted from the valence-band top into the gap. With the Fermi level there, S on P (+) costs nothing. This is with chemical potentials, counted from the elements at 0 K, of −0.83 eV for Fe, −0.23 eV for P and −0.36 eV for S, in equilibrium with solid FeP₂ from the Materials Project, solid FeS₂ from the Materials Project and solid FeP₄ from the Materials Project.", "In that growth, with the Fermi level at the valence-band top, the formation energies, in the order in which the donors would pin it, are −0.69 eV for S on P (+), −0.17 eV for P on Fe (4+, spin 3/2), −0.08 eV for P on Fe (2+, spin 1/2), 0.04 eV for P on Fe (3+, spin 1), 0.44 eV for S on Fe (4+), 0.74 eV for S on Fe (5+, spin 1/2), 0.90 eV for interstitial Fe (5+, spin 1/2), 0.75 eV for S on Fe (3+, spin 3/2), 1.22 eV for interstitial Fe (4+, spin 1), 1.56 eV for interstitial P (5+), 1.06 eV for the Fe vacancy (3+, spin 1/2), 0.71 eV for P on S (2+, spin 1/2), 1.39 eV for interstitial Fe (3+, spin 3/2), 1.86 eV for the Fe vacancy (4+), 1.87 eV for interstitial P (4+, spin 1/2), 1.08 eV for S on Fe (2+), 2.99 eV for interstitial S (5+, spin 1/2), 1.46 eV for the Fe vacancy (2+), 0.74 eV for P on Fe (+), 2.35 eV for interstitial P (3+, spin 1), 3.20 eV for interstitial S (4+, spin 1), 2.47 eV for the P vacancy (3+), 1.87 eV for interstitial Fe (2+, spin 1), 2.82 eV for Fe on S (3+, spin 5/2), 2.10 eV for the P vacancy (2+, spin 1/2), 2.17 eV for Fe on P (2+, spin 3/2), 3.27 eV for Fe on P (3+), 1.10 eV for P on S (+), 3.82 eV for interstitial S (3+, spin 1/2), 2.64 eV for the S vacancy (2+), 2.87 eV for interstitial P (2+, spin 3/2), 5.80 eV for Fe on S (4+), 3.08 eV for Fe on S (2+, spin 2), 5.19 eV for the PS vacancy (3+), 1.93 eV for S on Fe (+, spin 1/2), 2.06 eV for the P vacancy (+), 2.09 eV for the Fe vacancy (+, spin 1/2), 4.41 eV for the PS vacancy (2+, spin 1/2), 4.62 eV for interstitial S (2+), 2.46 eV for Fe on P (+, spin 1), 2.46 eV for the S vacancy (+, spin 1/2), 2.53 eV for interstitial Fe (+, spin 3/2), 3.49 eV for Fe on S (+, spin 3/2), 3.90 eV for interstitial P (+, spin 1) and 3.93 eV for the PS vacancy (+, spin 1). Where a defect costs more at a greater charge, by these energies it never takes that charge with the Fermi level in the gap. S on P (+) has 3 Fe at 2.25 Å and 1 S at 2.29 Å, where P had 1 S at 2.22 Å and 3 Fe at 2.28 Å.", "n-type limit: 0.01 eV, counted from the conduction-band bottom into the gap. With the Fermi level there, P on S (−) costs nothing. By HSE06's edges that is too near the edge to tell whether n-type doping is hindered. This is in the same growth.", "In that growth, with the Fermi level at the conduction-band bottom, the formation energies, in the order in which the acceptors would pin it, are −0.01 eV for P on S (−), 2.71 eV for the P vacancy (3−, spin 1), 2.32 eV for the P vacancy (2−, spin 1/2), 3.55 eV for Fe on P (3−, spin 2), 5.06 eV for the PS vacancy (4−, spin 3/2), 5.76 eV for Fe on S (4−), 4.61 eV for the PS vacancy (3−, spin 2), 3.17 eV for Fe on P (2−, spin 3/2), 3.30 eV for the S vacancy (2−), 3.36 eV for the Fe vacancy (2−), 4.05 eV for interstitial Fe (2−), 4.17 eV for Fe on S (2−, spin 1), 2.14 eV for the P vacancy (−, spin 1), 4.59 eV for the PS vacancy (2−, spin 1/2), 2.94 eV for Fe on P (−, spin 2), 3.02 eV for the Fe vacancy (−, spin 1/2), 6.29 eV for interstitial S (2−), 3.23 eV for the S vacancy (−, spin 1/2), 4.01 eV for Fe on S (−, spin 3/2), 4.61 eV for the PS vacancy (−, spin 1), 4.92 eV for interstitial P (−) and 6.27 eV for interstitial S (−, spin 1/2). Where a defect costs more at a greater charge, by these energies it never takes that charge with the Fermi level in the gap. P on S (−) has 1 P at 2.19 Å and 3 Fe at 2.21 Å, where S had 3 Fe at 2.19 Å and 1 P at 2.22 Å.", "The S vacancy (4+), the S vacancy (3+), P on S (3+), S on P (3+) and S on P (2+) are left out, since each doesn't hold that charge here, and takes electrons from the valence band or from distant atoms. The Fe vacancy (4−), the Fe vacancy (3−), the P vacancy (5−), the P vacancy (4−), the S vacancy (4−), the S vacancy (3−), interstitial Fe (4−), interstitial Fe (−), interstitial Fe (3−), interstitial P (3−), interstitial P (2−), interstitial S (4−), interstitial S (3−), Fe on S (3−), P on Fe (−), P on S (3−), P on S (2−), S on Fe (2−), S on Fe (−) and S on P (−) are left out, since each doesn't hold that charge here, and gives electrons to the conduction band or to distant atoms. Whether a defect holds a charge was tested only in PBEsol or r²SCAN, so a state that is left out might be held with the Fermi level between r²SCAN's band edge and HSE06's. The n-type limit lies beyond r²SCAN's own band edge, so such a state could pin the Fermi level sooner. A hole or an electron in a wide orbital that is made of a band's own states is taken to move with that band's edge from r²SCAN to HSE06. The formation energies above include that change, which is 0.91 eV for the Fe vacancy (4+), 0.91 eV for the P vacancy (3+), 0.45 eV for the P vacancy (2+, spin 1/2), 0.91 eV for the PS vacancy (3+), 0.91 eV for the PS vacancy (2+, spin 1/2), 0.09 eV for interstitial P (+, spin 1), 1.81 eV for Fe on S (4+), 0.45 eV for P on Fe (3+, spin 1), 0.45 eV for P on Fe (4+, spin 3/2), 0.91 eV for P on S (+), 0.91 eV for P on S (2+, spin 1/2), 0.09 eV for S on Fe (+, spin 1/2), 0.45 eV for S on Fe (5+, spin 1/2), 0.36 eV for the Fe vacancy (2−), 0.18 eV for the Fe vacancy (−, spin 1/2), 0.18 eV for the P vacancy (3−, spin 1), 0.09 eV for the P vacancy (2−, spin 1/2), 0.09 eV for the PS vacancy (−, spin 1), 0.09 eV for the PS vacancy (3−, spin 2), 0.09 eV for the PS vacancy (2−, spin 1/2), 0.18 eV for the PS vacancy (4−, spin 3/2), 0.09 eV for interstitial S (−, spin 1/2), 0.18 eV for Fe on P (3−, spin 2) and 0.09 eV for Fe on P (2−, spin 3/2).", "The remaining notes are on the crystal's structure and ground state.", "The crystal lies 37 meV per atom above another structure of this formula, one from our own calculations in space group P2_1/c too but with its atoms arranged differently.", "At its size, the gap in r²SCAN is typically 20 to 40% too narrow, by our tests, and can be under half the real one."]}, "run_times": {"this_property": ["Our DFT code, r²SCAN single point (12 atoms, 72 k-points): 7 s on 4 vCPUs (AMD EPYC).", "Our DFT code, HSE06 single point with band energies (12 atoms, 96 k-points, bands at 4 k-points): 2.2 min on 16 vCPUs (AMD EPYC).", "Our DFT code, r²SCAN single point with band energies (12 atoms, 144 k-points, bands at 4 k-points): 12 s on 4 vCPUs (AMD EPYC).", "Our DFT code, r²SCAN DFPT Γ-point phonons, permittivity and Born charges with their ground state (12 atoms, 150 k-points, further k-points of its own for the field's response): 37 s on 16 vCPUs (AMD EPYC).", "pydefect, finite-size charge corrections, 356 runs: 1 to 3 s each on 4 vCPUs, summing to 12 min.", "Its runs, timed or not, include those on the perfect crystal, and any on an element, but not those behind its hull of competing phases."]}}